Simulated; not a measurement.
{"formula": "C14H10Cl2N2O", "space_group": "P-1", "property": "relaxed structure and formation energy", "method": {"name": "r²SCAN+rVV10", "program": "dft", "known_error": "On molecular and organic crystals with hydrogen in our tests, none with a Hubbard U, it put 14 formation energies 0.1 eV per atom below their measured enthalpies, and made volumes 5% too small, on average. Its competing phases and elements may have used any of our builds. Put on one zero, their energies agreed within 0.13 meV per atom in nine of ten, but about one magnetic run in fifty ended in another state."}, "notes": ["The hull is built from a list of measured and predicted phases of these elements, in the same method. Most of those were relaxed by a learned potential and then loosely by DFT, which in a few left the potential's cell as it was.", "The formation energy leaves out zero-point energy, which matters with so much hydrogen, and in our tests those of compounds rich in N–H bonds lay 0.06 to 0.19 eV per atom below their measured enthalpies.", "The cohesive energy is relative to free atoms, and not to free molecules.", "An organic compound can lie far above the hull and still keep, since its bonds change only over high barriers.", "The groups are judged by their atoms' distances, and leave out bonds to metals.", "A label such as C1 counts that element's sites, in the structure's order.", "The formation energy is relative to graphite, H₂ molecules, O₂ molecules, N₂ molecules and Cl₂ molecules.", "Our list of phases has no other structure of this formula, so none was compared.", "In a crystal of molecules, the gap in r²SCAN+rVV10 was typically 35 to 45% narrower than by G₀W₀ in our tests."], "values": {"formation_energy_eV_per_atom": -0.086, "energy_above_hull_meV_per_atom": 317, "cohesive_energy_eV_per_atom": 5.13, "band_gap_eV": 2.87, "gap_is_direct": true, "least_direct_gap_eV": 2.87, "density_g_per_cm3": 1.51, "volume_Å3_per_atom": 11.14, "magnetic_order": "none", "covalent_groups_of_non_metals_per_formula_unit": {"C14H10Cl2N2O": 1}, "dimensions_of_bonding": 0, "is_polar": false, "nearest_neighbours_Å": {"H–N": 1.01, "C–H": 1.08, "C–O": 1.24, "C–N": 1.27, "C–C": 1.38, "C–Cl": 1.73}, "neighbours": {"C1, C2, C3, C4, C6, C9, C12 and C14": "1 H at 1.08 Å and 2 C at 1.38 to 1.40 Å (C–C–C 119 to 121°)", "C5 and C8": "2 C at 1.40 to 1.51 Å and 1 N at 1.27 to 1.40 Å", "C7 and C13": "2 C at 1.38 to 1.40 Å (122° apart) and 1 Cl at 1.73 to 1.74 Å", "C10": "3 C (1 at 1.39, 1 at 1.40 and 1 at 1.49 Å)", "C11": "1 O at 1.24 Å, 1 N at 1.33 Å (O–C–N 125°) and 1 C at 1.51 Å", "H1, H2, H3, H4, H6, H7, H8 and H10": "1 C at 1.08 Å", "H5": "1 N at 1.01 Å", "H9": "1 N at 1.02 Å, facing 1 O at 1.85 Å (N–H···O 171°)", "O": "1 C at 1.24 Å", "N1": "2 C at 1.27 and 1.40 Å (121° apart)", "N2": "2 H at 1.01 and 1.02 Å (121° apart) and 1 C at 1.33 Å", "Cl1 and Cl2": "1 C at 1.73 to 1.74 Å"}, "lowest_mixture_of_other_formulas": [{"formula": "C", "share_of_atoms": 0.483}, {"formula": "NH4Cl", "space_group": "P-43m", "share_of_atoms": 0.414, "formation_energy_eV_per_atom": -0.706, "structure_is_from": "the Materials Project"}, {"formula": "H2O", "space_group": "R-3", "share_of_atoms": 0.103, "formation_energy_eV_per_atom": -1.067, "structure_is_from": "the Materials Project"}], "energy_above_that_mixture_meV_per_atom": 317}, "structure": {"cell": {"a": 7.68, "b": 9.11, "c": 9.741, "alpha": 102.77, "beta": 91.03, "gamma": 102.98}, "sites": [["C", "2i", 0.0162, 0.1739, 0.1881], ["C", "2i", 0.0146, 0.6819, 0.7506], ["C", "2i", 0.0571, 0.9543, 0.759], ["C", "2i", 0.1167, 0.6659, 0.6338], ["C", "2i", 0.1605, 0.9383, 0.6423], ["C", "2i", 0.1868, 0.7925, 0.5777], ["C", "2i", 0.3289, 0.3103, 0.9165], ["C", "2i", 0.3324, 0.1879, 0.6597], ["C", "2i", 0.3926, 0.3443, 0.0565], ["C", "2i", 0.3973, 0.2143, 0.8101], ["C", "2i", 0.4043, 0.3207, 0.5907], ["C", "2i", 0.4013, 0.8196, 0.0098], ["C", "2i", 0.4657, 0.8487, 0.1496], ["C", "2i", 0.4726, 0.7224, 0.9074], ["H", "2i", 0.0428, 0.4177, 0.2075], ["H", "2i", 0.03, 0.0659, 0.8045], ["H", "2i", 0.0987, 0.1607, 0.0991], ["H", "2i", 0.141, 0.5538, 0.5852], ["H", "2i", 0.2117, 0.2299, 0.4306], ["H", "2i", 0.2643, 0.7804, 0.4857], ["H", "2i", 0.2951, 0.8707, 0.9823], ["H", "2i", 0.3408, 0.4233, 0.1359], ["H", "2i", 0.3619, 0.405, 0.4194], ["H", "2i", 0.4215, 0.6969, 0.7983], ["O", "2i", 0.4624, 0.5781, 0.3524], ["N", "2i", 0.2318, 0.0649, 0.5843], ["N", "2i", 0.318, 0.3181, 0.4705], ["Cl", "2i", 0.1539, 0.3871, 0.8716], ["Cl", "2i", 0.3713, 0.9636, 0.2789]], "relaxed_in": "r²SCAN+rVV10", "before_relaxation": {"source": "a measured one from the Crystallography Open Database", "space_group": "P-1", "cell": {"a": 7.878, "b": 9.143, "c": 10.022, "alpha": 102.17, "beta": 91.79, "gamma": 102.15}, "sites": [["C", "2i", 0.0139, 0.1682, 0.1942], ["C", "2i", 0.0181, 0.6915, 0.7476], ["C", "2i", 0.0564, 0.9604, 0.757], ["C", "2i", 0.1197, 0.678, 0.639], ["C", "2i", 0.1608, 0.9472, 0.6476], ["C", "2i", 0.1897, 0.8043, 0.5867], ["C", "2i", 0.3294, 0.3076, 0.9148], ["C", "2i", 0.3324, 0.1937, 0.6637], ["C", "2i", 0.3924, 0.3366, 0.0501], ["C", "2i", 0.3973, 0.2174, 0.8103], ["C", "2i", 0.4032, 0.325, 0.5955], ["C", "2i", 0.4029, 0.8182, 0.0172], ["C", "2i", 0.466, 0.8443, 0.153], ["C", "2i", 0.4745, 0.7277, 0.9177], ["H", "2i", 0.029, 0.3942, 0.2185], ["H", "2i", 0.034, 0.0551, 0.7971], ["H", "2i", 0.0836, 0.1594, 0.121], ["H", "2i", 0.142, 0.5829, 0.6], ["H", "2i", 0.2355, 0.2462, 0.4425], ["H", "2i", 0.2556, 0.7935, 0.5113], ["H", "2i", 0.3128, 0.8618, 0.9939], ["H", "2i", 0.3451, 0.3986, 0.118], ["H", "2i", 0.3588, 0.3906, 0.4323], ["H", "2i", 0.4317, 0.7098, 0.8268], ["O", "2i", 0.4709, 0.5744, 0.3485], ["N", "2i", 0.2306, 0.0748, 0.5909], ["N", "2i", 0.3232, 0.32, 0.4762], ["Cl", "2i", 0.1569, 0.3859, 0.8747], ["Cl", "2i", 0.3732, 0.954, 0.2799]]}}, "measured": ["Measured at 296 K: a = 7.878 Å, b = 9.143 Å, c = 10.022 Å, α = 102.17°, β = 91.79° and γ = 102.15° (Tomura, Acta Crystallographica E, 2008; COD 2217158). The relaxed volume is 6.0% smaller. In the measured cell, the relaxed fractional coordinates put every atom but H within 0.13 Å of its measured place, and every H within 0.29 Å. A measured place of H is often rough, above all where it was found with X-rays, which hardly see H and put it too near the atom that it is bonded to."], "notes_on_the_results": {"notes": ["DFT reaches this structure both by itself and after a learned potential has taken the relaxation's first steps. No distortion of lower symmetry was looked for, except any that an order of spins or orbitals brings, so the crystal may be unstable against one.", "Its volume ends 6% smaller than in the measured structure from which it began. The calculation leaves out thermal and zero-point expansion.", "The strongest bonds, judged by their lengths, form separate C₁₄H₁₀ON₂Cl₂ groups, and the shortest contact between those is H–O at 1.85 Å. Between atoms other than H it is O–N at 2.87 Å.", "No moments survive from a start with parallel spins.", "The band gap is direct, at the zone-boundary point k = (0.5, 0, 0). The conduction bands are as low at the zone-boundary point k = (0, 0.5, −0.5), to within 0.01 eV. Here k is in the reciprocal axes of the conventional cell."]}, "run_times": {"relaxation_and_ground_state": ["The learned potential PET-MAD, first guess at the structure, which DFT may not use (58 atoms): 30 s on 4 vCPUs (Intel Xeon).", "r²SCAN+rVV10 single point, 2 runs (58 atoms, 18 k-points, spin-polarised): 14 to 27 s each on 16 vCPUs.", "r²SCAN+rVV10 relaxation, 3 runs (58 atoms): from 16 s (60 k-points, 2 steps) to 28 s (18 k-points, 15 steps) on 16 vCPUs (AMD EPYC), summing to 66 s.", "r²SCAN+rVV10 single point with band energies, 2 runs (58 atoms, 18 k-points): 13 s (bands at 32 k-points) and 19 s (bands at 80 k-points) on 16 vCPUs (AMD EPYC).", "Together these used 39 vCPU-minutes."]}}